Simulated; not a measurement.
{"formula": "CaBi4S7", "space_group": "Cm", "property": "lattice thermal conductivity", "of": {"temperature_K": 300}, "method": {"name": "harmonic phonons by finite displacements in r²SCAN+rVV10", "program": "Our DFT code for the forces and phonopy 4.13 for the interpolation, with our own scripts for the force constants and sums", "known_error": "In our tests of r²SCAN, 11 of 136 crystals with a measured structure had an imaginary mode, and in 7 crystals whose lowest mode was at 20i to 73i cm⁻¹, VASP's lay within 9 cm⁻¹ of it."}, "notes": ["Wavevectors q are in the reciprocal axes of the conventional cell.", "The vibrations are calculated without spin–orbit coupling, which can shift them with such heavy atoms.", "The remaining notes are on the crystal's structure and ground state.", "Without spin–orbit coupling, the gap in r²SCAN+rVV10 of a compound of Pb, Bi or Po can be far wider than the real one, as it is in PbTe and Bi₂Te₃.", "With spin–orbit coupling a gap in r²SCAN+rVV10 is usually too narrow, so it needn't be nearer the real one than the gap without."], "caution": "Some of these results are doubtful; see the notes after them.", "values": {"conductivity_W_per_m_K": null}, "structure": {"cell": {"a": 13.419, "b": 3.987, "c": 11.855, "beta": 104.1}, "sites": [["Ca", "2a", 0, 0, 0], ["Bi", "2a", 0.1259, 0, 0.4453], ["Bi", "2a", 0.2505, 0, 0.8616], ["Bi", "2a", 0.425, 0, 0.5844], ["Bi", "2a", 0.767, 0, 0.1867], ["S", "2a", 0.0703, 0, 0.656], ["S", "2a", 0.1399, 0, 0.2152], ["S", "2a", 0.3804, 0, 0.072], ["S", "2a", 0.4801, 0, 0.3836], ["S", "2a", 0.6421, 0, 0.9705], ["S", "2a", 0.7868, 0, 0.4591], ["S", "2a", 0.8569, 0, 0.7868]], "relaxed_in": "r²SCAN+rVV10", "starting_structure": "a calculated one from the Alexandria database"}, "ground_state": {"method": "r²SCAN+rVV10", "program": "our DFT code", "energy_above_hull_meV_per_atom": 24, "magnetic_order": "none"}, "notes_on_the_results": {"notes": ["No conductivity was calculated, since the Boltzmann equation needs every phonon to be real.", "There are imaginary modes at 1 of the 6 wavevectors that were calculated. The lowest calculated mode is 13i cm⁻¹ at q = (0, 0, 1/2). It has 81% of its kinetic energy on Bi and 16% on S, and moves the atoms mostly along b. Bi moves furthest. So the crystal would probably distort at 0 K, unless zero-point motion prevents it. Heat can make such a structure stable, which harmonic phonons can't show."]}, "run_times": {"this_property": ["Our DFT code, r²SCAN+rVV10 single point (12 atoms, 96 k-points): 30 s on 4 vCPUs (AMD EPYC).", "Our DFT code, r²SCAN+rVV10 single point, 192 runs: from 7 s (12 atoms, 96 k-points) to 64 s (24 atoms, 48 k-points) on 16 vCPUs, summing to 65 min.", "Our DFT code, r²SCAN DFPT permittivity and Born charges with their ground state (12 atoms, 80 k-points, further k-points of its own for the field's response): 94 s on 16 vCPUs (AMD EPYC).", "phonopy, phonon spectrum and thermal properties from given force constants (12 atoms): 4 s on 4 vCPUs (AMD EPYC).", "phonopy, phonon density of states from given force constants (12 atoms): 2 s on 4 vCPUs (AMD EPYC).", "Together these used 18 vCPU-hours."]}}